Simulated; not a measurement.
{"formula": "Y2AuSi", "space_group": "Amm2", "property": "electric field gradients and quadrupole couplings", "method": {"name": "r²SCAN", "program": "dft", "known_error": "These runs use's own PAW data, which differ from the ground state's."}, "notes": ["The gradients are for atoms at rest. Vzz is the tensor's principal value of largest size. A coupling is the size of eQVzz/h, for the isotope's tabulated quadrupole moment Q (Stone, IAEA, INDC(NDS)-0833, 2021). A site's number counts its element's sites in the structure's order.", "Spin–orbit coupling is left out, which can move the gradients at and beside Au. In our tests it moved some heavy elements' by next to nothing, and Bi's in Bi₂Se₃ by over half."], "caution": "Some of these results are doubtful; see the notes after them.", "structure": {"cell": {"a": 4.219, "b": 4.102, "c": 10.808}, "sites": [["Y", "2a", 0, 0, 0], ["Y", "2b", 0.5, 0, 0.2783], ["Au", "2a", 0, 0, 0.7188], ["Si", "2b", 0.5, 0, 0.5596]], "relaxed_in": "r²SCAN", "starting_structure": "a calculated one from the Open Quantum Materials Database"}, "values": {"sites": {"Y1": {"Vzz_1e21_V_per_m2": -1.14, "asymmetry": 0.71}, "Y2": {"Vzz_1e21_V_per_m2": -3.24, "asymmetry": 0.29}, "Au": {"Vzz_1e21_V_per_m2": 13.3, "asymmetry": 0.78, "Vzz_axis": "along b", "isotope": "197Au", "quadrupole_coupling_size_MHz": 176, "highest_NQR_line_MHz": 96.5}, "Si": {"Vzz_1e21_V_per_m2": -1.93, "asymmetry": 0.48}}}, "ground_state": {"method": "r²SCAN", "program": "dft", "energy_above_hull_meV_per_atom": 13, "magnetic_order": "none"}, "notes_on_the_results": {"notes": ["By Löwdin's projections in the DFT code, Au's d orbitals hold 9.52 electrons, and dxy + dx²−y² − (dxz + dyz)/2 − dz² is −0.02, with z along the axis of Vzz. These counts move charge from anions to cations, so they compare only between sites with like neighbours, and to about 0.03 electron. A positive imbalance makes Vzz more positive, but uneven p orbitals, which aren't counted, often outweigh it.", "The gradient at Au is less sure than the known error says. Those of linear gold(I) were 11 to 38% too small, and those of square-planar gold(III) up to 1.9 mm/s off, most of all where the measured one is near zero.", "At Y1, Y2 and Si, a coarser mesh of k-points may change the gradient by up to a quarter, or by 0.04 × 10²¹ V/m² where it is small."]}, "run_times": {"this_property": ["r²SCAN single point with electric field gradients (4 atoms, 11,172 k-points): 6.4 min on 4 vCPUs (Intel Xeon).", "r²SCAN single point with electric field gradients on a coarser k-mesh as a check (4 atoms, 4,200 k-points): 91 s on 4 vCPUs (Intel Xeon).", "r²SCAN single point (4 atoms, 2,304 k-points): 38 s on 4 vCPUs (AMD EPYC).", "Together these used 34 vCPU-minutes."]}}